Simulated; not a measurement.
{"formula": "Sc2CuSi", "space_group": "P2_1/m", "property": "magnetic moments under pressure", "method": {"name": "r²SCAN, from cells of slightly less and more volume with the shape and atoms relaxed, at 0 K", "program": "dft", "known_error": "In our tests of r²SCAN on three strongly magnetic metals, the net moment's fall with pressure was within 12% of the measured one in two of them, but three times too small in YFe₂, and in 29 crystals whose d ln m/d ln V was 1 or more, another meta-GGA found no magnetic order in half, and typically differed by a factor of two in the rest."}, "caution": "The crystal's structure or ground state is in some doubt; see the notes after the results.", "values": {"log_moment_slope_with_log_volume": 0.41, "hydrostatic_bulk_modulus_GPa": 94.7}, "structure": {"cell": {"a": 5.454, "b": 3.948, "c": 7.108, "beta": 109.27}, "sites": [["Sc", "2e", 0.1992, 0.25, 0.4154], ["Sc", "2e", 0.2104, 0.25, 0.9348], ["Cu", "2e", 0.6328, 0.25, 0.78], ["Si", "2e", 0.6477, 0.25, 0.2897]], "relaxed_in": "r²SCAN", "starting_structure": "a calculated one from the Alexandria database"}, "ground_state": {"method": "r²SCAN", "program": "dft", "energy_above_hull_meV_per_atom": 36, "magnetic_order": "ferromagnetic"}, "notes_on_the_results": {"notes": ["With 2% less and more volume (steps of 0.02 in ln V), and the shape and atoms relaxed, in the same magnetic order, the pressure changes by +1.97 and −1.82 GPa, which is a bulk modulus of 94.7 GPa. Each 1% of volume changes a by 0.29%, b by 0.21% and c by 0.53%, and the angles too.", "The integral of the spin density's size, which is 0.23 μB per atom, changes by −0.81% when squeezed and by +0.84% when stretched, so d ln m/d ln V is 0.41. The net moment changes by −0.006 and +0.006 μB per formula unit.", "The remaining notes are on the crystal's structure and ground state.", "DFT often gives a metal weak moments that the real one lacks, so this one's may not be real."]}, "run_times": {"this_property": ["r²SCAN relaxation in a fixed cell, 7 runs (8 atoms, 616 k-points, spin-polarised): from 26 s (2 steps) to 59 s (4 steps) on 16 vCPUs (AMD EPYC), summing to 5.2 min."]}}